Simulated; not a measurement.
{"formula": "MgRhZn", "space_group": "Imma", "property": "relaxed structure and formation energy", "method": {"name": "r²SCAN", "program": "dft", "known_error": "On alloys and other crystals with few anions or none in our tests, it missed measured formation enthalpies by 0.05 eV per atom and volumes by 1.5% on average. Its competing phases and elements may have used any of our builds. Put on one zero, their energies agreed within 0.13 meV per atom in nine of ten, but about one magnetic run in fifty ended in another state."}, "notes": ["A learned potential took the relaxation's first steps, and DFT finished it. No distortion of lower symmetry was looked for, except any that an order of spins or orbitals brings, so the crystal may be unstable against one.", "The hull is built from a list of measured and predicted phases of these elements, in the same method. Most of those were relaxed by a learned potential and then loosely by DFT, which in a few left the potential's cell as it was.", "In our tests the cohesive energies of 22 transition metals missed by 0.4 eV per atom on average, and a compound carries its elements' errors in proportion.", "The states at the Fermi level are averaged over about 0.1 eV.", "The formation energy is relative to hcp Mg, fcc Rh and hcp Zn.", "Our list of phases has no other structure of this formula, so none was compared."], "structure": {"cell": {"a": 4.911, "b": 5.626, "c": 6.772}, "sites": [["Mg", "4e", 0, 0.25, 0.6362], ["Rh", "4a", 0, 0, 0], ["Zn", "4c", 0.25, 0.25, 0.25]], "relaxed_in": "r²SCAN", "before_relaxation": {"source": "a calculated one from the Alexandria database", "space_group": "Imma", "cell": {"a": 4.965, "b": 5.684, "c": 6.847}, "sites": [["Mg", "4e", 0, 0.25, 0.637], ["Rh", "4a", 0, 0, 0], ["Zn", "4c", 0.25, 0.25, 0.25]]}}, "values": {"formation_energy_eV_per_atom": -0.44, "energy_above_hull_meV_per_atom": 8, "cohesive_energy_eV_per_atom": 3.31, "band_gap_eV": 0.0, "states_at_fermi_level_per_eV_per_atom": 0.36, "unenhanced_sommerfeld_coefficient_mJ_per_K2_per_mol_of_atoms": 0.85, "density_g_per_cm3": 6.84, "volume_Å3_per_atom": 15.59, "magnetic_order": "none", "dimensions_of_bonding": 3, "is_polar": false, "nearest_neighbours_Å": {"Zn–Zn": 2.46, "Rh–Zn": 2.52, "Mg–Rh": 2.84}, "neighbours": {"Mg": "6 Rh (2 at 2.84 and 4 at 2.98 Å), 6 Zn (2 at 2.89 and 4 at 3.16 Å) and 4 Mg (2 at 2.90 and 2 at 3.36 Å)", "Rh": "4 Zn at 2.52 Å, 2 Rh at 2.81 Å and 6 Mg (2 at 2.84 and 4 at 2.98 Å) [icosahedron]", "Zn": "2 Zn at 2.46 Å, 4 Rh at 2.52 Å and 6 Mg (2 at 2.89 and 4 at 3.16 Å) [distorted icosahedron]"}, "lowest_mixture_of_other_formulas": [{"formula": "Mg6Rh5Zn", "space_group": "Immm", "share_of_atoms": 0.4, "formation_energy_eV_per_atom": -0.474, "structure_is_from": "Alexandria"}, {"formula": "Mg2RhZn3", "space_group": "R-3m", "share_of_atoms": 0.333, "formation_energy_eV_per_atom": -0.399, "structure_is_from": "Alexandria"}, {"formula": "MgRh5Zn6", "space_group": "Immm", "share_of_atoms": 0.267, "formation_energy_eV_per_atom": -0.472, "structure_is_from": "Alexandria"}], "energy_above_that_mixture_meV_per_atom": 8}, "notes_on_the_results": {"notes": ["The relaxed crystal is itself among the listed phases, one built by analogy with a form of MgCoZn.", "No lower state came from starting with parallel spins."]}, "run_times": {"relaxation_and_ground_state": ["The learned potential PET-MAD, first guess at the structure, which DFT may not use (6 atoms): 14 s on 4 vCPUs (AMD EPYC).", "r²SCAN single point, 5 runs (6 atoms): from 7 s (96 k-points, spin-polarised) to 14 s (7×7×7 k-mesh, spin-polarised, light settings) on 4 vCPUs, summing to 51 s.", "r²SCAN relaxation (6 atoms, 400 k-points, 5 steps): 9 s on 4 vCPUs (AMD EPYC).", "r²SCAN single point with band energies (6 atoms, 8×8×8 k-mesh, bands at 390 k-points): 7 s on 16 vCPUs (AMD EPYC).", "Together these used 6.8 vCPU-minutes."]}}